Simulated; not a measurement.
{"formula": "HfVRu2", "space_group": "Fm-3m", "property": "relaxed structure and formation energy", "method": {"name": "r²SCAN", "program": "our DFT code", "known_error": "On magnetic metals in our tests, it missed measured formation enthalpies by 0.08 eV per atom and volumes by 2% on average. Its competing phases and elements may have used any of our builds. Put on one zero, their energies agreed within 0.13 meV per atom in nine of ten, but about one magnetic run in fifty ended in another state."}, "notes": ["A learned potential took the relaxation's first steps, and DFT finished it. No distortion of lower symmetry was looked for, except any that an order of spins or orbitals brings, so the crystal may be unstable against one.", "The values with spin–orbit coupling rest on a further run, with no atom moved and the spins started along c. All the others leave it out.", "The hull is built from a list of measured and predicted phases of these elements, in the same method. Most of those were relaxed by a learned potential and then loosely by DFT, which in a few left the potential's cell as it was.", "In our tests the cohesive energies of 22 transition metals missed by 0.4 eV per atom on average, and a compound carries its elements' errors in proportion.", "The states at the Fermi level are averaged over about 0.1 eV.", "The formation energy is relative to hcp Hf, bcc V and hcp Ru.", "Our list of phases has no other structure of this formula, so none was compared.", "r²SCAN can give a metal moments that are too large, or that the real one lacks, and can choose the wrong order."], "caution": "Some of these results are doubtful; see the notes after them.", "values": {"formation_energy_eV_per_atom": -0.498, "energy_above_hull_meV_per_atom": 98, "cohesive_energy_eV_per_atom": 6.4, "band_gap_eV": 0.0, "states_at_fermi_level_per_eV_per_atom": 0.45, "unenhanced_sommerfeld_coefficient_mJ_per_K2_per_mol_of_atoms": 1.07, "density_g_per_cm3": 11.77, "volume_Å3_per_atom": 15.22, "magnetic_order": "antiferromagnetic", "kind_of_order_is_decided_in_this_method": true, "net_moment_μB_per_formula_unit": 0.0, "formation_energy_with_spin_orbit_eV_per_atom": -0.502, "band_gap_with_spin_orbit_eV": 0.0, "states_at_fermi_level_with_spin_orbit_per_eV_per_atom": 0.46, "dimensions_of_bonding": 3, "is_polar": false, "nearest_neighbours_Å": {"Hf–Ru": 2.7, "V–Ru": 2.7}, "neighbours": {"Hf": "8 Ru at 2.70 Å and 6 V at 3.12 Å", "V": "8 Ru at 2.70 Å and 6 Hf at 3.12 Å", "Ru": "4 Hf at 2.70 Å, 4 V at 2.70 Å and 6 Ru at 3.12 Å"}, "lowest_mixture_of_other_formulas": [{"formula": "HfRu", "space_group": "Pm-3m", "share_of_atoms": 0.5, "formation_energy_eV_per_atom": -0.864, "structure_is_from": "the Materials Project"}, {"formula": "V5Ru3", "space_group": "Cmmm", "share_of_atoms": 0.25, "formation_energy_eV_per_atom": -0.367, "structure_is_from": "Alexandria"}, {"formula": "V3Ru5", "space_group": "Pbam", "share_of_atoms": 0.25, "formation_energy_eV_per_atom": -0.29, "structure_is_by_analogy": true}], "energy_above_that_mixture_meV_per_atom": 98}, "structure": {"cell": {"a": 6.245}, "sites": [["Hf", "4a", 0, 0, 0], ["V", "4b", 0.5, 0.5, 0.5], ["Ru", "8c", 0.25, 0.25, 0.25]], "relaxed_in": "r²SCAN", "before_relaxation": {"source": "a calculated one from the Alexandria database", "space_group": "Fm-3m", "cell": {"a": 6.272}, "sites": [["Hf", "4a", 0, 0, 0], ["V", "4b", 0.5, 0.5, 0.5], ["Ru", "8c", 0.25, 0.25, 0.25]]}}, "repeats": [{"of": "relaxation and ground state", "report": ["VASP relaxed HfVRu₂ again in r²SCAN, from our DFT code's structure but with its own starting spins, with VASP's own PAW files and energies of the elements. Our DFT code's values are in brackets.", "It has space group Fm-3m, with a = 6.240 Å (6.245 Å).", "Formation energy: −0.513 eV per atom (−0.498).", "Volume: 15.19 Å³ per atom (15.22).", "Gap: 0.00 eV (0.00).", "Net moment: 0.00 μB per formula unit (0.00).", "Largest site moment: 1.11 μB (1.12).", "Magnetism: antiferromagnetic, with no net moment. Spins are opposed in 2/3 of the V–V pairs at 4.41 Å and in 1/3 at 6.24 Å. The moments within atomic spheres, whose radii are about 0.4 of each atom's shortest bond and so grow with it, are V ±1.11 μB.", "This is the lowest state found from five collinear starts. On the structure relaxed from parallel spins, rougher runs with fewer k-points give the states these energies in meV per V, by the share of V–V pairs that are opposed: this order (2/3 at 4.41 Å and 1/3 at 6.24 Å), −64; 2/3 at 4.41 Å and none at 6.24 Å, −61; half at 4.41 Å and all at 6.24 Å, −45; parallel, 0. With each relaxed and with the full k-points, this state lies 68 meV per V below parallel spins. The list leaves out the state without moments, which lies at +73.", "This order strains the crystal by up to 0.9%, which is averaged out in the structure above."], "run_times": {"this_calculation": ["The learned potential PET-OMat, finite-difference Hessian to precondition DFT's relaxation, 6 runs: from 9 s (16 atoms) to 19 s (4 atoms) on 4 vCPUs, summing to 70 s."]}}], "notes_on_the_results": {"notes": ["In its magnetic order, a distortion strains the crystal by up to 0.9%, which is averaged out in the structure that is given."]}, "run_times": {"relaxation_and_ground_state": ["The learned potential PET-OMat, first guess at the structure, which DFT may not use (4 atoms): 8 s on 4 vCPUs (Intel Xeon).", "Our DFT code, r²SCAN single point, 8 runs: from 3 s (4 atoms, 8×8×8 k-mesh, spin-polarised, light settings) to 27 s (16 atoms, 128 k-points, spin-polarised, light settings) on 4 vCPUs, summing to 86 s.", "Our DFT code, r²SCAN single point, 2 runs (spin-polarised): 44 s (8 atoms, 1,728 k-points) and 91 s (16 atoms, 864 k-points) on 16 vCPUs (Intel Xeon).", "Our DFT code, r²SCAN relaxation (4 atoms, 9×9×9 k-mesh, spin-polarised, 4 steps): 14 s on 4 vCPUs (Intel Xeon).", "Our DFT code, r²SCAN relaxation, 3 runs (spin-polarised, 4 steps): from 6 s (8 atoms, 294 k-points) to 12 s (16 atoms, 147 k-points) on 16 vCPUs (AMD EPYC), summing to 26 s.", "Our DFT code, r²SCAN single point with band energies (16 atoms, 864 k-points, bands at 100 k-points, spin-polarised): 2.8 min on 16 vCPUs (Intel Xeon).", "Our DFT code, r²SCAN single point with density of states (16 atoms, 75 k-points, 600-point k-mesh for the density of states, spin-polarised): 18 s on 16 vCPUs (AMD EPYC).", "Our DFT code, r²SCAN+SOC single point with density of states (16 atoms, 75 k-points, 600-point k-mesh for the density of states): 52 s on 16 vCPUs (AMD EPYC).", "Together these used 1.9 vCPU-hours."]}}